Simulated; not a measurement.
{"formula": "Sr2Fe2O5", "space_group": "Ima2", "property": "magnetic ordering temperature, exchange couplings and magnons", "method": {"name": "r²SCAN linear response, with a classical Monte Carlo", "program": "The DFT code and UppASD 6.0.2", "known_error": "On insulators it came within a fifth of the measured ordering temperature for 10 of 16 in our first test, but within a quarter for only 3 of 11 in a second, where it gave 0.5 to 5 times the measured one."}, "notes": ["The spins are turned slightly, with all the electrons free to relax, and the energy is mapped on E = −Σ J e·e over pairs of unit vectors, so a positive J favours parallel spins.", "The magnons are from linear spin-wave theory without anisotropy.", "The response is on a k-mesh of 36 points, with 372 empty bands and a smearing of 0.05 eV.", "The response leaves out the U with which the crystal was relaxed.", "The Curie–Weiss temperature is much rougher than an ordering temperature, and can have the wrong sign where couplings compete.", "A coupling's neighbours are the number of such pairs that an atom of its first site has, on average.", "With the same couplings, quantum spins S would have mean-field and Curie–Weiss temperatures (S + 1)/S times as large as these classical ones.", "For Cr, Mn, Fe and Ni, r²SCAN's couplings are about 1.1 to 1.7 times too strong (judging by Alaei et al., arXiv:2504.15764). Classical spins order too low, which partly hides that in the temperature.", "An element's sites are numbered as they come in the structure.", "The remaining notes are on the crystal's structure and ground state.", "In our tests on oxides, the gap in r²SCAN with a U missed measured ones by 0.5 eV on average, and was about as often too wide as too narrow.", "r²SCAN+U can choose the wrong magnetic order, or give one to a crystal that really has none."], "values": {"neel_temperature_K": 669, "mean_field_temperature_K": 1020, "curie_weiss_temperature_K": -1020, "model_keeps_the_order": true, "magnon_bandwidth_meV": 117, "fastest_magnon_speed_km_per_s": 40, "slowest_magnon_speed_km_per_s": 32, "mean_spins_with_what_they_induce_μB": {"Fe1": 4.67, "Fe2": 4.68}, "chief_couplings": [{"pair": "Fe2–Fe2", "distance_Å": 3.46, "neighbours": 2, "spins": "opposed", "J_meV": -91.3}, {"pair": "Fe1–Fe2", "distance_Å": 3.89, "neighbours": 2, "spins": "opposed", "J_meV": -43.8}, {"pair": "Fe1–Fe2", "distance_Å": 5.48, "neighbours": 2, "spins": "parallel", "J_meV": -1.2}, {"pair": "Fe1–Fe1", "distance_Å": 3.98, "neighbours": 4, "spins": "opposed", "J_meV": -41.8}]}, "measured": ["The measured magnetic order is antiferromagnetic (quoted by Vidya et al., Physical Review B, 2006).", "A real order can be non-collinear, or repeat over a longer distance than any of the few arrangements that are calculated.", "Measured: Néel temperature 700 K (brownmillerite, approximate)."], "structure": {"cell": {"a": 15.473, "b": 5.708, "c": 5.543}, "sites": [["Sr", "8c", 0.1087, 0.017, 0], ["Fe", "4a", 0, 0, 0.4953], ["Fe", "4b", 0.25, 0.5683, 0.0356], ["O", "4b", 0.25, 0.6408, 0.3698], ["O", "8c", 0.0086, 0.7474, 0.2468], ["O", "8c", 0.1397, 0.0514, 0.4808]], "relaxed_in": "r²SCAN+U (U = 2.5 eV on Fe)", "starting_structure": "a calculated one from the Materials Project"}, "ground_state": {"method": "r²SCAN+U", "program": "dft", "energy_above_hull_meV_per_atom": 0, "magnetic_order": "antiferromagnetic"}, "notes_on_the_results": {"notes": ["In this calculation it is an insulator. The moment on O3 (0.13 μB) counts as induced, and not as a spin.", "All of one atom's couplings add up to: Fe1 +259, Fe2 +270 meV. In such a sum each counts as positive where it favours this order. The model fades them out between 7 and 14 Å, and each sum is of the faded ones, though the chief couplings are given whole. In the model, parallel spins lie 264 meV per spin above this order, with the structure held.", "In the model this order is stable against every small turn, so no spiral, canting or other order lies lower."]}, "run_times": {"this_property": ["r²SCAN single point (36 atoms, 32 k-points, spin-polarised, light settings): 19 s on 16 vCPUs (AMD EPYC).", "r²SCAN single point with exchange couplings (36 atoms, 36 k-points, spin-polarised): 17 min on 16 vCPUs (AMD EPYC).", "UppASD, classical Heisenberg Monte Carlo temperature scan with the model's ground state and spin waves (8 spins and 720 couplings per cell, supercells of some thousands of spins): 20 s on 16 vCPUs (AMD EPYC).", "Together these used 4.7 vCPU-hours."]}}